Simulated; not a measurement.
{"formula": "BaCuScS3", "space_group": "Cmcm", "property": "surface energy and band edges", "of": {"face": "(0 1 1)", "termination": "Cu, with 2 S at 0.78 Å beneath it as cut"}, "method": {"name": "r²SCAN on a slab, with HSE06 for the band edges that are marked so", "program": "dft", "known_error": "In our tests on ten faces, ionisation energies were on average 0.4 eV off in HSE06 and 0.8 in r²SCAN, and up to 1.1 and 1.7 too low (MgO), and seven faces' affinities 0.3 and 0.4 eV off on average, and up to 0.9 and 1.2; the surface energy is untested."}, "notes": ["The band edges are the crystal's own, and leave out the face's states in the gap.", "The cut isn't flat, but goes round some atoms.", "The cut breaks 9.3 Ba–S (3.24 to 3.38 Å), 6.2 Cu–Sc (3.16 Å), 3.1 Cu–S (2.30 Å) and 3.1 Sc–S (2.59 Å) bonds per nm², for the two new faces together.", "The Cu–Sc pairs were taken for bonds by their distances alone. Here those atoms are at most weakly bonded to each other, so those pairs are better read as contacts.", "The slab is bare and stoichiometric. A learned potential (PET-OMat) chose its cut and starting positions, from which r²SCAN relaxed it, with its middle held. A reconstruction may have been missed.", "The remaining notes are on the crystal's structure and ground state.", "r²SCAN puts Cu's and Ag's filled d levels too high, so such a compound's gap is typically 0.6 to 1.1 eV too narrow, and can close."], "values": {"surface_energy_J_per_m2": 0.58, "ionisation_energy_eV": 5.12, "electron_affinity_eV": 4.06, "ionisation_energy_hse06_eV": 5.65, "electron_affinity_hse06_eV": 3.89, "gap_at_face_eV": 0.61, "filled_surface_states_above_valence_top_eV": 0.46, "tensile_surface_stress_averaged_over_directions_N_per_m": 0.9, "outer_atoms_move_out_from_slab_middle_A": {"Cu": -0.35}}, "structure": {"cell": {"a": 3.894, "b": 13.446, "c": 9.804}, "sites": [["Ba", "4c", 0, 0.256, 0.25], ["Cu", "4c", 0, 0.5329, 0.25], ["Sc", "4a", 0, 0, 0], ["S", "4c", 0, 0.9375, 0.25], ["S", "8f", 0, 0.3732, 0.5544]], "relaxed_in": "r²SCAN", "starting_structure": "a calculated one from the Materials Project", "slab": {"atoms": 60, "thickness_A": 19.8, "surface_cell": {"a": 3.89, "b": 16.64, "gamma": 90.0}}}, "ground_state": {"method": "r²SCAN", "program": "dft", "energy_above_hull_meV_per_atom": 0, "magnetic_order": "none"}, "run_times": {"this_property": ["The learned potential PET-OMat, first guess at the structure, which DFT may not use (12 atoms): 9 s on 4 vCPUs (AMD EPYC).", "The learned potential PET-OMat, screening and relaxations of candidate slabs, 3 runs (at most 128 atoms): from 41 s (1 face) to 3.8 min (14 faces) on 16 vCPUs (AMD EPYC), summing to 5.7 min.", "r²SCAN relaxation in a fixed cell, 6 runs (cell with vacuum): from 14 s (36 atoms, 5 k-points, 6 steps) to 2.2 min (108 atoms, 4 k-points, 7 steps) on 16 vCPUs (AMD EPYC), summing to 6.0 min.", "r²SCAN single point, 8 runs (cell with vacuum): from 25 s (48 atoms, 9 k-points) to 66 s (108 atoms, 9 k-points) on 16 vCPUs (AMD EPYC), summing to 5.2 min.", "r²SCAN single point, 5 runs: from 10 s (12 atoms, 81 k-points) to 38 s (36 atoms, 5 k-points, cell with vacuum) on 4 vCPUs (AMD EPYC), summing to 1.8 min.", "r²SCAN single point with band energies, 3 runs (cell with vacuum): from 90 s (72 atoms, 9 k-points, bands at 14 k-points) to 3.7 min (108 atoms, 9 k-points, bands at 12 k-points) on 16 vCPUs (AMD EPYC), summing to 7.0 min.", "r²SCAN single point with band energies, 2 runs (12 atoms, bands at 1 k-point): 11 s (81 k-points) and 11 s (48 k-points) on 4 vCPUs (AMD EPYC).", "HSE06 single point with band energies (12 atoms, 81 k-points, bands at 1 k-point): 33 s on 16 vCPUs (AMD EPYC).", "HSE06 single point, 2 runs (cell with vacuum): 21 min (36 atoms, 5 k-points) and 1.7 h (48 atoms, 4 k-points) on 16 vCPUs (AMD EPYC).", "HSE06 single point (72 atoms, 4 k-points, cell with vacuum): 69 min on 32 vCPUs (AMD EPYC).", "Together these used 77 vCPU-hours.", "These runs were for 3 cuts of its faces together."]}}